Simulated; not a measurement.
{"material": "amorphous Al₀.₅Si₀.₅O₁.₂₇N₀.₃₂ on InAlAs₂", "family": "amorphous insulators on silicon, germanium and other cubic channels", "design": {"channel": "InAlAs2", "host": "Al", "guest": "Si", "share": 0.5, "nitrogen": 0.2}, "what": "one periodic stack of amorphous Al₀.₅Si₀.₅O₁.₂₇N₀.₃₂ and InAlAs₂(001), with two interfaces", "formula": "Al57In24As40N23O93Si33", "method": "A stack is periodic, with two abrupt interfaces on InAlAs₂(001), and has no native oxide, interlayer, hydrogen or fixed charge. Both of the channel's faces end in Al and In. The insulator has just enough extra anions to take the electrons of the faces' cut bonds. The channel is an unstrained, ordered cell of eight atoms, and not a random alloy. The insulator was melted and quenched between the faces by the learned potential PET-MAD, with every mass set to 25 u, under restraints that keep the channel whole, its back bonds free of anions, the anions apart and the film unpolarised. Then r²SCAN relaxed it for up to about eight steps at one k-point, with the channel's inner planes held, and lined up the two sides by the potentials at their atoms. The insulator's edges are medians over 6 cells of the glass alone, which PET-MAD quenched and r²SCAN relaxed. They are from PBE0 with 1/ε∞ of exact exchange, in one snapshot of PET-MAD's zero-point and 300 K vibrations. The channel's edges are HSE06's at r²SCAN's lattice, with the valence edge raised as spin–orbit coupling raises r²SCAN's. The code is our DFT code, but for the channel's lattice and spin–orbit shift and the glass's ε∞, which are VASP's.", "check_against_measurements": {"summary": "This method failed its check, against internal photoemission from one group on 12 channels and photoemission from seven groups on silicon. Between channels, a change in the insulator's conduction edge over the channel's valence edge was 0.68 eV off (root mean square), where 0.5 was allowed and predicting no change gives 0.70. A change of insulator was 0.69 eV off for electrons, against 0.64, and 0.87 for holes, against 0.92. Without silica, both were about twice as far off as predicting no change. Against internal photoemission, the conduction edges of insulators other than silica lay 0.5 eV too low on silicon, on average, and 0.5 eV too high on germanium. Barriers for holes were 0.7 eV too high on average, and Al₂O₃'s and HfO₂'s on silicon 0.9 to 2.3 eV too high. Nine of the alloy channels weren't compared, SiGe among them. The channel's gap, which the barrier for electrons subtracts, is unchecked, as are the density, the permittivity and the bonds.", "properties": {}}, "caveats": ["The potential feels no long-range field, and it sets where the ions near the interface end up, and so the interface's dipole. Melting eight pairs again in r²SCAN moved their mean barriers by up to 0.7 eV, and the standard errors leave that out.", "A stack has a gap if r²SCAN gives it over 0.3 eV at its one k-point. The others are averaged in, and the mean is unsound if they are the majority.", "By our own rule, a cell is partly crystallised if its cations' strongest Bragg peak is over half a perfect crystal's. Glassy ones have 0.15 to 0.4 of it, and some lie between.", "The hybrid's gaps of these glasses can miss those of real films by about 2 eV either way. Silica's is 9.9 eV against a measured 8.9 (Afanas'ev and Stesmans, 2000)."], "against_photoemission": "This very pair wasn't compared. In the check's Al₂O₃ on InAlAs₂, the insulator's conduction edge over the channel's valence edge is 0.50 eV below one group's measured value, and the barrier for holes is 1.56 eV above what follows from that group's gap of the insulator. Nitrogen moves the valence edge, and this design may miss by another amount.", "this_stack": {"electron_barrier_ev": 2.539, "hole_barrier_ev": 2.993, "r2scan_gap_at_one_k_point_ev": 1.769}, "mean_of_all_stacks": {"electron_barrier_ev": 2.315, "hole_barrier_ev": 3.218, "percent_with_a_gap": 100.0}, "partly_crystallised": false, "strongest_bragg_peak_of_the_cations": 0.161, "mean_atom_of_the_channel_faces": {"bonds_to_insulator_anions": 1.875, "bonds_to_insulator_cations": 0.312, "bonds_along_the_face": 0.0, "share_with_under_four_bonds": 0.125}, "largest_force_left_ev_angstrom": 0.088, "quench_ps": 13.8, "structure_from_learned_potential": {"lattice_angstrom": [[11.771, 0.0, 0.0], [0.0, 11.771, 0.0], [0.0, 0.0, 34.666]], "sites_fractional": [["Al", 0.0418, 0.0275, 0.4188], ["In", 0.2494, 0.2529, 0.4147], ["Al", 0.0267, 0.5586, 0.4325], ["In", 0.2978, 0.7726, 0.4196], ["Al", 0.4999, 0.9853, 0.4264], ["In", 0.6949, 0.2017, 0.4171], ["Al", 0.5642, 0.5309, 0.4293], ["In", 0.7454, 0.7471, 0.4225], ["As", 0.1085, 0.3952, 0.3854], ["As", 0.4, 0.1276, 0.3816], ["As", 0.1329, 0.8766, 0.3809], ["As", 0.4153, 0.6228, 0.3828], ["As", 0.6268, 0.3823, 0.3809], ["As", 0.8912, 0.1341, 0.3834], ["As", 0.6198, 0.8779, 0.3796], ["As", 0.9017, 0.6435, 0.3825], ["Al", 0.0035, 0.26, 0.3408], ["In", 0.2593, 0.0089, 0.3384], ["Al", 0.0107, 0.7605, 0.3384], ["In", 0.2586, 0.5064, 0.3422], ["Al", 0.5055, 0.258, 0.3389], ["In", 0.7593, 0.005, 0.3395], ["Al", 0.5065, 0.752, 0.3382], ["In", 0.7649, 0.5091, 0.3399], ["As", 0.1142, 0.125, 0.2971], ["As", 0.3858, 0.375, 0.2971], ["As", 0.1142, 0.625, 0.2971], ["As", 0.3858, 0.875, 0.2971], ["As", 0.6142, 0.125, 0.2971], ["As", 0.8858, 0.375, 0.2971], ["As", 0.6142, 0.625, 0.2971], ["As", 0.8858, 0.875, 0.2971], ["Al", 0.0, 0.0, 0.2547], ["In", 0.25, 0.25, 0.2547], ["Al", 0.0, 0.5, 0.2547], ["In", 0.25, 0.75, 0.2547], ["Al", 0.5, 0.0, 0.2547], ["In", 0.75, 0.25, 0.2547], ["Al", 0.5, 0.5, 0.2547], ["In", 0.75, 0.75, 0.2547], ["As", 0.1142, 0.375, 0.2122], ["As", 0.3858, 0.125, 0.2122], ["As", 0.1142, 0.875, 0.2122], ["As", 0.3858, 0.625, 0.2122], ["As", 0.6142, 0.375, 0.2122], ["As", 0.8858, 0.125, 0.2122], ["As", 0.6142, 0.875, 0.2122], ["As", 0.8858, 0.625, 0.2122], ["Al", 0.0, 0.25, 0.1698], ["In", 0.25, 0.0, 0.1698], ["Al", 0.0, 0.75, 0.1698], ["In", 0.25, 0.5, 0.1698], ["Al", 0.5, 0.25, 0.1698], ["In", 0.75, 0.0, 0.1698], ["Al", 0.5, 0.75, 0.1698], ["In", 0.75, 0.5, 0.1698], ["As", 0.1142, 0.125, 0.1273], ["As", 0.3858, 0.375, 0.1273], ["As", 0.1142, 0.625, 0.1273], ["As", 0.3858, 0.875, 0.1273], ["As", 0.6142, 0.125, 0.1273], ["As", 0.8858, 0.375, 0.1273], ["As", 0.6142, 0.625, 0.1273], ["As", 0.8858, 0.875, 0.1273], ["Al", 0.9925, 0.0051, 0.0824], ["In", 0.246, 0.2499, 0.084], ["Al", 0.0024, 0.5006, 0.0846], ["In", 0.2498, 0.7461, 0.086], ["Al", 0.5036, 0.9976, 0.0829], ["In", 0.7581, 0.2379, 0.0838], ["Al", 0.4894, 0.5136, 0.0889], ["In", 0.7409, 0.7578, 0.0816], ["As", 0.1128, 0.3761, 0.0408], ["As", 0.3925, 0.129, 0.0408], ["As", 0.1087, 0.8704, 0.0435], ["As", 0.3951, 0.6388, 0.0442], ["As", 0.61, 0.3837, 0.0549], ["As", 0.8777, 0.1159, 0.0333], ["As", 0.601, 0.8747, 0.033], ["As", 0.888, 0.6311, 0.0429], ["Al", 0.9804, 0.2706, 0.9947], ["In", 0.2742, 0.9678, 0.0089], ["Al", 0.0174, 0.7342, 0.9972], ["In", 0.2894, 0.4813, 0.0085], ["Al", 0.5055, 0.2839, 0.0061], ["In", 0.7261, 0.9923, 0.9829], ["Al", 0.472, 0.7714, 0.9813], ["In", 0.757, 0.4812, 0.0123], ["O", 0.2643, 0.5378, 0.9462], ["O", 0.498, 0.2332, 0.9179], ["Si", 0.4504, 0.4417, 0.8553], ["O", 0.2755, 0.2496, 0.4785], ["N", 0.4757, 0.626, 0.9615], ["Al", 0.8731, 0.6122, 0.5728], ["Si", 0.1203, 0.2932, 0.9277], ["O", 0.2793, 0.0083, 0.4992], ["O", 0.4253, 0.0088, 0.6556], ["Al", 0.3701, 0.8511, 0.9194], ["O", 0.4824, 0.9631, 0.7686], ["O", 0.5271, 0.5933, 0.522], ["Si", 0.398, 0.3723, 0.6678], ["Al", 0.8818, 0.5078, 0.7984], ["Si", 0.9775, 0.672, 0.6565], ["O", 0.3276, 0.0241, 0.5757], ["Al", 0.5469, 0.288, 0.7356], ["Si", 0.4231, 0.8092, 0.4925], ["O", 0.6795, 0.0845, 0.9352], ["Si", 0.679, 0.9492, 0.8355], ["O", 0.9287, 0.9774, 0.5344], ["O", 0.9676, 0.9512, 0.6887], ["N", 0.5688, 0.3542, 0.8394], ["O", 0.0657, 0.7784, 0.6454], ["O", 0.6996, 0.4951, 0.9543], ["O", 0.9662, 0.8195, 0.9615], ["Al", 0.9663, 0.1985, 0.8608], ["Al", 0.7275, 0.0747, 0.7191], ["Al", 0.7731, 0.1274, 0.8091], ["O", 0.7235, 0.5793, 0.7108], ["Al", 0.198, 0.1191, 0.4859], ["N", 0.1642, 0.0316, 0.6835], ["Si", 0.8325, 0.6438, 0.7256], ["O", 0.1455, 0.7641, 0.7755], ["Al", 0.0075, 0.7089, 0.7989], ["N", 0.8963, 0.6331, 0.7668], ["O", 0.9732, 0.5837, 0.8314], ["N", 0.1406, 0.612, 0.5297], ["Al", 0.4633, 0.4716, 0.5049], ["Al", 0.4487, 0.0096, 0.6041], ["N", 0.5679, 0.1296, 0.7141], ["Al", 0.3928, 0.3338, 0.9292], ["O", 0.5303, 0.8994, 0.585], ["O", 0.8345, 0.3227, 0.7045], ["O", 0.8678, 0.3595, 0.9782], ["O", 0.3146, 0.9643, 0.8938], ["O", 0.1433, 0.1187, 0.4386], ["Si", 0.3414, 0.9963, 0.8491], ["O", 0.4268, 0.7507, 0.7856], ["O", 0.202, 0.7102, 0.5878], ["O", 0.2409, 0.9726, 0.8183], ["O", 0.8294, 0.8448, 0.4885], ["Al", 0.0978, 0.2658, 0.549], ["O", 0.9969, 0.1712, 0.704], ["N", 0.4144, 0.8807, 0.4503], ["Al", 0.7931, 0.5422, 0.4905], ["Si", 0.4478, 0.1183, 0.6835], ["N", 0.7876, 0.1623, 0.7589], ["O", 0.9124, 0.9105, 0.8938], ["O", 0.8968, 0.3755, 0.7757], ["O", 0.6321, 0.6647, 0.8987], ["N", 0.5059, 0.3606, 0.5397], ["Al", 0.6049, 0.4954, 0.7251], ["O", 0.7142, 0.2974, 0.9099], ["O", 0.1243, 0.1272, 0.5307], ["O", 0.7626, 0.9271, 0.7198], ["Si", 0.8815, 0.8114, 0.9251], ["O", 0.3363, 0.8462, 0.9719], ["Al", 0.1223, 0.9147, 0.7939], ["O", 0.3671, 0.07, 0.7201], ["Al", 0.0945, 0.9396, 0.6487], ["Si", 0.8031, 0.3061, 0.7505], ["N", 0.1002, 0.3689, 0.5109], ["N", 0.6701, 0.6228, 0.4602], ["O", 0.2543, 0.2899, 0.9217], ["O", 0.0791, 0.5844, 0.9012], ["N", 0.9366, 0.5387, 0.4735], ["O", 0.3499, 0.836, 0.532], ["O", 0.2456, 0.8905, 0.6386], ["Si", 0.497, 0.8625, 0.7998], ["O", 0.001, 0.0064, 0.6122], ["O", 0.2614, 0.4176, 0.6732], ["O", 0.9468, 0.7487, 0.5531], ["O", 0.4206, 0.5569, 0.8312], ["O", 0.362, 0.3397, 0.8422], ["O", 0.3993, 0.1234, 0.8438], ["Si", 0.2176, 0.5756, 0.5724], ["Si", 0.0581, 0.0478, 0.7138], ["O", 0.3187, 0.5953, 0.7602], ["O", 0.0641, 0.207, 0.9593], ["O", 0.7083, 0.261, 0.5662], ["Al", 0.9425, 0.5773, 0.8817], ["O", 0.7805, 0.098, 0.5965], ["Si", 0.6545, 0.1264, 0.5758], ["N", 0.5672, 0.8099, 0.5099], ["O", 0.1417, 0.9074, 0.5519], ["O", 0.3413, 0.5282, 0.564], ["O", 0.9299, 0.4903, 0.5558], ["O", 0.4277, 0.3977, 0.6234], ["Si", 0.8492, 0.8709, 0.6891], ["O", 0.5023, 0.437, 0.4588], ["O", 0.516, 0.8484, 0.9372], ["Si", 0.9404, 0.9414, 0.8493], ["O", 0.8558, 0.4481, 0.8911], ["O", 0.8175, 0.9825, 0.827], ["Al", 0.5873, 0.5658, 0.931], ["Al", 0.3959, 0.3889, 0.5758], ["O", 0.3397, 0.7113, 0.9035], ["Al", 0.8545, 0.0194, 0.6321], ["O", 0.9892, 0.9668, 0.4599], ["Si", 0.6239, 0.2086, 0.9344], ["O", 0.7237, 0.433, 0.5141], ["Si", 0.241, 0.3537, 0.5076], ["N", 0.6035, 0.0752, 0.4486], ["O", 0.8759, 0.6913, 0.9038], ["Al", 0.7438, 0.3587, 0.8609], ["Si", 0.89, 0.9737, 0.4902], ["O", 0.7554, 0.841, 0.9444], ["O", 0.8293, 0.2342, 0.8432], ["O", 0.9759, 0.2047, 0.5685], ["O", 0.8986, 0.6363, 0.6208], ["Si", 0.6407, 0.3348, 0.528], ["N", 0.4677, 0.2142, 0.7769], ["O", 0.6388, 0.0771, 0.8236], ["O", 0.1617, 0.4993, 0.6073], ["Al", 0.6294, 0.445, 0.7984], ["Si", 0.2779, 0.9507, 0.5409], ["N", 0.6709, 0.3676, 0.7541], ["N", 0.7612, 0.6586, 0.5305], ["O", 0.0932, 0.621, 0.9794], ["O", 0.8057, 0.8886, 0.6453], ["Si", 0.4322, 0.6039, 0.7863], ["Al", 0.0339, 0.0401, 0.5615], ["O", 0.3019, 0.83, 0.7156], ["O", 0.0036, 0.0647, 0.8495], ["Al", 0.8, 0.3996, 0.9353], ["O", 0.2692, 0.6318, 0.6583], ["O", 0.8023, 0.0752, 0.4825], ["N", 0.8929, 0.7306, 0.693], ["O", 0.7559, 0.4713, 0.825], ["N", 0.5553, 0.5543, 0.7712], ["N", 0.4475, 0.4766, 0.9043], ["O", 0.0849, 0.4152, 0.9484], ["Si", 0.6246, 0.6735, 0.5072], ["Si", 0.6658, 0.1002, 0.491], ["Al", 0.8504, 0.238, 0.5912], ["O", 0.6331, 0.8514, 0.8055], ["Si", 0.8927, 0.2248, 0.6796], ["O", 0.4017, 0.3598, 0.9807], ["Si", 0.6088, 0.8996, 0.5476], ["O", 0.4444, 0.9045, 0.84], ["Si", 0.4689, 0.0889, 0.7531], ["Al", 0.2768, 0.7359, 0.7519], ["O", 0.061, 0.5653, 0.6701], ["Si", 0.4505, 0.2409, 0.8255], ["O", 0.8054, 0.1123, 0.6738], ["Al", 0.1019, 0.7588, 0.5516], ["O", 0.5488, 0.1245, 0.604], ["O", 0.0702, 0.0083, 0.7577], ["Si", 0.825, 0.7904, 0.5323], ["O", 0.7398, 0.8623, 0.5594], ["Si", 0.1894, 0.5211, 0.6544], ["Si", 0.3787, 0.5993, 0.9264], ["O", 0.3078, 0.4673, 0.4929], ["O", 0.6668, 0.9053, 0.8774], ["O", 0.6616, 0.238, 0.4946], ["N", 0.4981, 0.4011, 0.7018], ["Si", 0.1236, 0.5464, 0.9419], ["N", 0.6287, 0.0449, 0.5351], ["O", 0.159, 0.6199, 0.4444], ["O", 0.05, 0.2825, 0.8875], ["O", 0.3555, 0.6904, 0.4791], ["Al", 0.2938, 0.9499, 0.6868], ["Al", 0.2175, 0.75, 0.6368], ["O", 0.6232, 0.2509, 0.979], ["Al", 0.6389, 0.8056, 0.9116], ["O", 0.3912, 0.2309, 0.6679], ["Al", 0.2375, 0.6031, 0.4867], ["Al", 0.0199, 0.4992, 0.516], ["N", 0.0056, 0.8473, 0.8222], ["O", 0.9024, 0.2713, 0.6361], ["O", 0.2671, 0.3124, 0.5533]]}, "structure_after_r2scan": {"lattice_angstrom": [[11.771, 0.0, 0.0], [0.0, 11.771, 0.0], [0.0, 0.0, 34.666]], "sites_fractional": [["Al", 0.0351, 0.0216, 0.4195], ["In", 0.2437, 0.2462, 0.4165], ["Al", 0.0173, 0.5508, 0.4334], ["In", 0.2914, 0.7657, 0.4204], ["Al", 0.4935, 0.979, 0.4276], ["In", 0.692, 0.196, 0.4187], ["Al", 0.5565, 0.5223, 0.4299], ["In", 0.74, 0.7404, 0.4243], ["As", 0.1046, 0.3893, 0.3862], ["As", 0.3958, 0.125, 0.3824], ["As", 0.1286, 0.872, 0.3818], ["As", 0.411, 0.6187, 0.383], ["As", 0.6246, 0.3768, 0.3817], ["As", 0.8873, 0.1322, 0.3844], ["As", 0.6167, 0.8734, 0.3809], ["As", 0.897, 0.6412, 0.3831], ["Al", 0.0006, 0.2563, 0.3408], ["In", 0.2556, 0.005, 0.3391], ["Al", 0.0075, 0.7577, 0.3386], ["In", 0.2543, 0.5019, 0.3427], ["Al", 0.5023, 0.255, 0.3391], ["In", 0.7562, 0.0018, 0.3401], ["Al", 0.5037, 0.7492, 0.3386], ["In", 0.7612, 0.5058, 0.3404], ["As", 0.1142, 0.125, 0.2971], ["As", 0.3858, 0.375, 0.2971], ["As", 0.1142, 0.625, 0.2971], ["As", 0.3858, 0.875, 0.2971], ["As", 0.6142, 0.125, 0.2971], ["As", 0.8858, 0.375, 0.2971], ["As", 0.6142, 0.625, 0.2971], ["As", 0.8858, 0.875, 0.2971], ["Al", 0.0, 0.0, 0.2547], ["In", 0.25, 0.25, 0.2547], ["Al", 0.0, 0.5, 0.2547], ["In", 0.25, 0.75, 0.2547], ["Al", 0.5, 0.0, 0.2547], ["In", 0.75, 0.25, 0.2547], ["Al", 0.5, 0.5, 0.2547], ["In", 0.75, 0.75, 0.2547], ["As", 0.1142, 0.375, 0.2122], ["As", 0.3858, 0.125, 0.2122], ["As", 0.1142, 0.875, 0.2122], ["As", 0.3858, 0.625, 0.2122], ["As", 0.6142, 0.375, 0.2122], ["As", 0.8858, 0.125, 0.2122], ["As", 0.6142, 0.875, 0.2122], ["As", 0.8858, 0.625, 0.2122], ["Al", 0.0, 0.25, 0.1698], ["In", 0.25, 0.0, 0.1698], ["Al", 0.0, 0.75, 0.1698], ["In", 0.25, 0.5, 0.1698], ["Al", 0.5, 0.25, 0.1698], ["In", 0.75, 0.0, 0.1698], ["Al", 0.5, 0.75, 0.1698], ["In", 0.75, 0.5, 0.1698], ["As", 0.1142, 0.125, 0.1273], ["As", 0.3858, 0.375, 0.1273], ["As", 0.1142, 0.625, 0.1273], ["As", 0.3858, 0.875, 0.1273], ["As", 0.6142, 0.125, 0.1273], ["As", 0.8858, 0.375, 0.1273], ["As", 0.6142, 0.625, 0.1273], ["As", 0.8858, 0.875, 0.1273], ["Al", 0.9896, 0.0059, 0.0821], ["In", 0.244, 0.2507, 0.0844], ["Al", 0.0012, 0.5005, 0.0847], ["In", 0.2449, 0.7516, 0.0862], ["Al", 0.5017, 0.9969, 0.083], ["In", 0.7571, 0.2377, 0.0841], ["Al", 0.4884, 0.5141, 0.0886], ["In", 0.7393, 0.7583, 0.0823], ["As", 0.1071, 0.3725, 0.0408], ["As", 0.3862, 0.1254, 0.0414], ["As", 0.0995, 0.8678, 0.0425], ["As", 0.3868, 0.6382, 0.0446], ["As", 0.6042, 0.3791, 0.0548], ["As", 0.871, 0.1132, 0.0333], ["As", 0.5933, 0.8673, 0.0336], ["As", 0.8821, 0.6284, 0.0435], ["Al", 0.9714, 0.2681, 0.9951], ["In", 0.2628, 0.9689, 0.008], ["Al", 0.0064, 0.7295, 0.9968], ["In", 0.2823, 0.4785, 0.0086], ["Al", 0.4963, 0.2775, 0.007], ["In", 0.7149, 0.9861, 0.9828], ["Al", 0.4553, 0.7592, 0.9824], ["In", 0.7501, 0.4787, 0.0127], ["O", 0.2473, 0.5275, 0.9465], ["O", 0.4815, 0.2221, 0.919], ["Si", 0.4279, 0.4307, 0.856], ["O", 0.2678, 0.2413, 0.4803], ["N", 0.4572, 0.6139, 0.9622], ["Al", 0.8593, 0.6033, 0.573], ["Si", 0.1057, 0.2808, 0.9288], ["O", 0.2705, 0.9999, 0.5008], ["O", 0.4093, 0.9978, 0.6564], ["Al", 0.3542, 0.8418, 0.9211], ["O", 0.4554, 0.9538, 0.7708], ["O", 0.5168, 0.5853, 0.5225], ["Si", 0.3772, 0.3606, 0.6689], ["Al", 0.8588, 0.5001, 0.7994], ["Si", 0.9573, 0.6616, 0.6573], ["O", 0.3173, 0.0128, 0.5773], ["Al", 0.5249, 0.2773, 0.7369], ["Si", 0.414, 0.8015, 0.4934], ["O", 0.6663, 0.0754, 0.9343], ["Si", 0.6575, 0.9388, 0.8363], ["O", 0.9199, 0.9668, 0.5348], ["O", 0.9467, 0.9418, 0.6891], ["N", 0.5455, 0.3428, 0.8399], ["O", 0.0467, 0.7675, 0.6471], ["O", 0.6841, 0.4869, 0.9553], ["O", 0.9526, 0.8143, 0.9614], ["Al", 0.9458, 0.191, 0.8616], ["Al", 0.7071, 0.0648, 0.7204], ["Al", 0.7511, 0.1181, 0.8104], ["O", 0.7007, 0.5697, 0.7122], ["Al", 0.1897, 0.1111, 0.4875], ["N", 0.1442, 0.02, 0.6853], ["Si", 0.8097, 0.6346, 0.7266], ["O", 0.124, 0.7544, 0.7767], ["Al", 0.9857, 0.7003, 0.7998], ["N", 0.8735, 0.626, 0.7679], ["O", 0.9521, 0.5747, 0.832], ["N", 0.1304, 0.6034, 0.5306], ["Al", 0.4545, 0.4627, 0.5054], ["Al", 0.4391, 0.9998, 0.6053], ["N", 0.5467, 0.1189, 0.7157], ["Al", 0.3777, 0.3239, 0.9305], ["O", 0.5231, 0.8915, 0.5862], ["O", 0.8133, 0.313, 0.7059], ["O", 0.8558, 0.3541, 0.9784], ["O", 0.2966, 0.956, 0.8961], ["O", 0.1367, 0.1117, 0.44], ["Si", 0.3201, 0.9868, 0.8512], ["O", 0.4024, 0.7413, 0.7873], ["O", 0.1862, 0.7003, 0.5897], ["O", 0.2189, 0.9615, 0.8207], ["O", 0.8203, 0.8361, 0.4887], ["Al", 0.0863, 0.2569, 0.5501], ["O", 0.9761, 0.1605, 0.7058], ["N", 0.4078, 0.8735, 0.4513], ["Al", 0.7833, 0.5335, 0.4913], ["Si", 0.4289, 0.1072, 0.6843], ["N", 0.7657, 0.1534, 0.7603], ["O", 0.8926, 0.9048, 0.8945], ["O", 0.8738, 0.3679, 0.7767], ["O", 0.616, 0.6534, 0.8998], ["N", 0.4956, 0.354, 0.5411], ["Al", 0.5811, 0.486, 0.7263], ["O", 0.6953, 0.2904, 0.9104], ["O", 0.1137, 0.1183, 0.5321], ["O", 0.7417, 0.9169, 0.7207], ["Si", 0.8661, 0.8041, 0.9256], ["O", 0.3222, 0.8379, 0.9734], ["Al", 0.101, 0.904, 0.7955], ["O", 0.3461, 0.0594, 0.7205], ["Al", 0.0765, 0.9282, 0.6502], ["Si", 0.7805, 0.2972, 0.7517], ["N", 0.0905, 0.3594, 0.5118], ["N", 0.6614, 0.6141, 0.461], ["O", 0.2396, 0.279, 0.9225], ["O", 0.0615, 0.5677, 0.9014], ["N", 0.9265, 0.5293, 0.4741], ["O", 0.3402, 0.8263, 0.5331], ["O", 0.2267, 0.8795, 0.6405], ["Si", 0.473, 0.8528, 0.8015], ["O", 0.9859, 0.9954, 0.6132], ["O", 0.2398, 0.4042, 0.6737], ["O", 0.9366, 0.7395, 0.5535], ["O", 0.3974, 0.5464, 0.8323], ["O", 0.3386, 0.3297, 0.8425], ["O", 0.378, 0.1137, 0.8452], ["Si", 0.2045, 0.5666, 0.5737], ["Si", 0.0378, 0.0373, 0.7152], ["O", 0.2959, 0.5858, 0.7613], ["O", 0.0526, 0.1952, 0.9609], ["O", 0.6969, 0.2527, 0.5679], ["Al", 0.9248, 0.5674, 0.8824], ["O", 0.7692, 0.0888, 0.5975], ["Si", 0.6436, 0.1176, 0.577], ["N", 0.5578, 0.8016, 0.5109], ["O", 0.1317, 0.8976, 0.5527], ["O", 0.3291, 0.5208, 0.5665], ["O", 0.9195, 0.4824, 0.5564], ["O", 0.4105, 0.3873, 0.625], ["Si", 0.8279, 0.861, 0.6898], ["O", 0.4925, 0.4296, 0.4593], ["O", 0.5005, 0.8359, 0.9383], ["Si", 0.9185, 0.9333, 0.8497], ["O", 0.8375, 0.4388, 0.8915], ["O", 0.7952, 0.9721, 0.8272], ["Al", 0.5701, 0.5551, 0.932], ["Al", 0.3837, 0.3809, 0.577], ["O", 0.322, 0.7028, 0.9047], ["Al", 0.8403, 0.0096, 0.6337], ["O", 0.98, 0.9587, 0.4599], ["Si", 0.6083, 0.1986, 0.9347], ["O", 0.7129, 0.4266, 0.5162], ["Si", 0.2315, 0.3451, 0.5093], ["N", 0.5957, 0.0709, 0.4494], ["O", 0.8621, 0.6835, 0.9045], ["Al", 0.7246, 0.3513, 0.8619], ["Si", 0.8814, 0.9651, 0.4906], ["O", 0.74, 0.8308, 0.945], ["O", 0.8084, 0.2258, 0.8442], ["O", 0.9655, 0.1952, 0.5703], ["O", 0.8794, 0.6276, 0.6212], ["Si", 0.6306, 0.3273, 0.5296], ["N", 0.4444, 0.2038, 0.7779], ["O", 0.617, 0.0671, 0.8253], ["O", 0.146, 0.4895, 0.608], ["Al", 0.6061, 0.4353, 0.7994], ["Si", 0.2676, 0.9405, 0.5422], ["N", 0.6482, 0.3583, 0.7551], ["N", 0.751, 0.6512, 0.5311], ["O", 0.0757, 0.6123, 0.9789], ["O", 0.7855, 0.8804, 0.646], ["Si", 0.4091, 0.5938, 0.7875], ["Al", 0.0222, 0.0312, 0.5628], ["O", 0.2827, 0.8191, 0.7168], ["O", 0.9798, 0.0578, 0.8488], ["Al", 0.7831, 0.3907, 0.9361], ["O", 0.2487, 0.62, 0.6604], ["O", 0.7936, 0.067, 0.4835], ["N", 0.871, 0.72, 0.6936], ["O", 0.7324, 0.463, 0.826], ["N", 0.5321, 0.5448, 0.7723], ["N", 0.4291, 0.4661, 0.9048], ["O", 0.0698, 0.4026, 0.9499], ["Si", 0.6148, 0.6652, 0.5078], ["Si", 0.6571, 0.0933, 0.492], ["Al", 0.8389, 0.2291, 0.5925], ["O", 0.6095, 0.8424, 0.806], ["Si", 0.8724, 0.2149, 0.6813], ["O", 0.3909, 0.3517, 0.9815], ["Si", 0.6001, 0.8916, 0.5484], ["O", 0.4228, 0.8941, 0.8421], ["Si", 0.446, 0.0787, 0.7543], ["Al", 0.2556, 0.7267, 0.7534], ["O", 0.04, 0.5537, 0.6706], ["Si", 0.4282, 0.2311, 0.8264], ["O", 0.7851, 0.103, 0.6751], ["Al", 0.0908, 0.7495, 0.5523], ["O", 0.538, 0.1157, 0.6052], ["O", 0.0494, 0.9974, 0.7591], ["Si", 0.8155, 0.7828, 0.5327], ["O", 0.7311, 0.8548, 0.5599], ["Si", 0.1692, 0.5095, 0.6553], ["Si", 0.3613, 0.5893, 0.9266], ["O", 0.2987, 0.4591, 0.495], ["O", 0.6479, 0.8921, 0.8779], ["O", 0.6544, 0.231, 0.4963], ["N", 0.4758, 0.3899, 0.7032], ["Si", 0.1067, 0.5341, 0.9425], ["N", 0.6184, 0.0373, 0.536], ["O", 0.1495, 0.6105, 0.4457], ["O", 0.0318, 0.2692, 0.8892], ["O", 0.3456, 0.6832, 0.4799], ["Al", 0.2741, 0.9395, 0.6881], ["Al", 0.1987, 0.739, 0.6389], ["O", 0.6113, 0.2395, 0.9794], ["Al", 0.6233, 0.794, 0.9128], ["O", 0.371, 0.2191, 0.6686], ["Al", 0.2288, 0.5946, 0.4877], ["Al", 0.0098, 0.4897, 0.5167], ["N", 0.9834, 0.838, 0.8231], ["O", 0.8861, 0.2612, 0.6379], ["O", 0.2562, 0.3037, 0.555]]}, "definitions": "The barrier for holes is the channel's valence edge less the insulator's, and that for electrons is the insulator's conduction edge less the channel's. By our own rule, the glass's valence edge passes over one filled level for every 20 anions, which in oxides usually puts it 0.2 to 0.7 eV under the highest, and with nitrogen can put it further. Its conduction edge passes over up to as many empty levels that are spread over fewer than ten atoms.", "run_times": ["r²SCAN and HSE06 on the channel's crystal in our DFT code (8 atoms): 322 s on 16 vCPUs (Intel Xeon).", "melt, quench and vibrations of the glass with PET-MAD, 6 runs (124 atoms): 2,225 to 3,241 s each on 4 vCPUs (AMD EPYC).", "r²SCAN relaxation of the glass in our DFT code, 6 runs (124 atoms): 115 to 308 s each on 16 vCPUs (AMD EPYC, Intel Xeon).", "levels of the glass in our DFT code, once with HSE06 and twice with dielectric-dependent PBE0, 6 runs (124 atoms): 202 to 381 s each on 16 vCPUs (AMD EPYC, Intel Xeon).", "melt and quench of the insulator on the channel with PET-MAD, 10 runs (270 atoms): 601 to 1,486 s each on 16 vCPUs (AMD EPYC, Intel Xeon).", "r²SCAN relaxation of the stack in our DFT code, 10 runs (270 atoms): 194 to 520 s each on 16 vCPUs (AMD EPYC, Intel Xeon)."]}